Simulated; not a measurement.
{"formula": "Ba2ZnGa3Al4", "space_group": "P-4m2", "property": "plasma frequency and Fermi velocity", "method": {"name": "r²SCAN", "program": "The DFT code and BoltzTraP2 26.3.1", "known_error": "In our tests on 28 metals, its plasma frequencies missed the measured ones by 13% in the median and were mostly too high, most of all in the magnets Fe and FeSn, at 1.7 and 2.6 times the measured."}, "notes": ["BoltzTraP2 interpolated the bands from 3927 irreducible k-points. The sums over the Fermi surface are at 300 K, without spin–orbit coupling. The plasma frequency is Drude's, unscreened. All electrons are taken to have one mean free path λ, which isn't calculated. Correlations that make electrons heavier are left out."], "structure": {"cell": {"a": 4.505, "c": 11.094}, "sites": [["Ba", "2g", 0, 0.5, 0.2479], ["Zn", "1a", 0, 0, 0], ["Ga", "1b", 0.5, 0.5, 0], ["Ga", "2g", 0, 0.5, 0.6328], ["Al", "1c", 0.5, 0.5, 0.5], ["Al", "1d", 0, 0, 0.5], ["Al", "2g", 0, 0.5, 0.8742]], "relaxed_in": "r²SCAN", "starting_structure": "a calculated one from the Alexandria database"}, "values": {"plasma_frequency_eV": 3.62, "rms_fermi_velocity_1e5_m_per_s": 6.78, "resistivity_times_mean_free_path_1e-16_ohm_m2": 28.1, "lowest_plasma_frequency_eV": 1.74, "highest_plasma_frequency_eV": 4.26, "resistivity_times_mean_free_path_along_best_axis_1e-16_ohm_m2": 21.3, "resistivity_times_mean_free_path_along_worst_axis_1e-16_ohm_m2": 78.6}, "ground_state": {"method": "r²SCAN", "program": "dft", "energy_above_hull_meV_per_atom": 18, "magnetic_order": "none"}, "notes_on_the_results": {"notes": ["The plasma frequency is 4.26 eV in the ab plane and 1.74 along c, with a root mean square of 3.62. On their own k-mesh, these sums have 0.25 states per eV and atom at the Fermi level.", "The resistivity times λ is 21.3 × 10⁻¹⁶ Ω m² in the ab plane and 78.6 along c, with a harmonic mean of 28.1."]}, "run_times": {"this_property": ["r²SCAN single point with band energies (10 atoms, 196 k-points, bands at 42 k-points): 19 s on 4 vCPUs (AMD EPYC).", "r²SCAN single point with band energies, 11 runs (10 atoms, 196 k-points): from 9 s (bands at 105 k-points) to 65 s (bands at 1,963 k-points) on 16 vCPUs (AMD EPYC), summing to 5.0 min.", "BoltzTraP2, band interpolation and Boltzmann transport, 5 runs (10 atoms): from 4 s (5 bands, 105 irreducible k-points) to 16 s (6 bands, 1,507 irreducible k-points) on 4 vCPUs (AMD EPYC), summing to 35 s.", "BoltzTraP2, band interpolation and Boltzmann transport (10 atoms, 5 bands, 3,927 irreducible k-points): 63 s on 32 vCPUs (AMD EPYC).", "Together these used 1.9 vCPU-hours."]}}